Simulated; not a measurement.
{"formula": "Ti(TeO3)2", "space_group": "P2_1/c", "property": "Seebeck coefficient against doping and temperature", "of": {"carriers": "holes"}, "method": {"name": "Boltzmann equation at a constant relaxation time, on HSE06's bands with spin–orbit coupling, as our own script fitted them to its levels and r²SCAN's", "program": "The DFT code and BoltzTraP2 26.3.1", "known_error": "In our only tests with gaps over 1 eV in r²SCAN, on three oxides and TiCoSb, whose gaps reach 2.2 eV, it fell short of all 14 measured coefficients, typically by a third."}, "notes": ["BoltzTraP2 interpolated the bands from 335 k-points that symmetry leaves distinct, and misses further points near the edges by about 3 meV.", "Each mass is that of one parabolic band with as many holes and the same conductivity or Seebeck coefficient.", "The values without an axis are for grains of all orientations side by side. In so low a symmetry the axes are the conductivity's principal ones, which are found anew at each doping and temperature.", "While one sign of carrier conducts, the coefficient depends on how the relaxation time changes with energy, and not on its length. The second set of values has scattering in proportion to the density of states, which in doped crystals missed measurements by more, nearly always falling short, and sometimes had the wrong sign.", "Doping only moves the Fermi level in the static crystal's bands, which is crude at 10²¹ per cm³. Phonon drag and polarons are left out, and whether the crystal can be so doped or so heated isn't calculated.", "The remaining notes are on the crystal's structure and ground state.", "The gap in r²SCAN is typically 20 to 30% too narrow, by our tests."], "caution": "Some of these results are doubtful; see the notes after them.", "structure": {"cell": {"a": 4.878, "b": 8.441, "c": 7.135, "beta": 110.01}, "sites": [["Ti", "2a", 0, 0, 0], ["Te", "4e", 0.3959, 0.1486, 0.6835], ["O", "4e", 0.1092, 0.0655, 0.7733], ["O", "4e", 0.2851, 0.1379, 0.1847], ["O", "4e", 0.2999, 0.668, 0.5708]], "relaxed_in": "r²SCAN", "starting_structure": "a guess, made by putting other elements into another crystal's structure, and relaxing or resizing it with learned potentials"}, "values": {"net_doping_per_cm3": [1e+18, 1e+19, 1e+20, 1e+21], "seebeck_coefficient_microvolt_per_K": {"300 K": [724, 526, 331, 151], "600 K": [801, 603, 405, 209], "900 K": [832, 634, 436, 237]}, "seebeck_coefficient_with_scattering_by_density_of_states_microvolt_per_K": {"300 K": [624, 426, 240, 104], "600 K": [751, 552, 356, 176], "900 K": [806, 608, 410, 218]}, "seebeck_coefficient_by_axis_microvolt_per_K": {"best conducting": {"300 K": [744, 545, 349, 161], "600 K": [810, 612, 414, 216], "900 K": [836, 638, 440, 240]}, "second": {"300 K": [708, 510, 316, 136], "600 K": [784, 586, 388, 193], "900 K": [817, 619, 420, 223]}, "third": {"300 K": [704, 506, 313, 148], "600 K": [802, 603, 406, 214], "900 K": [841, 643, 444, 248]}}, "conductivity_over_relaxation_time_1e18_per_ohm_m_s": {"300 K": [0.012, 0.12, 1.2, 11], "600 K": [0.0098, 0.098, 0.98, 9.3], "900 K": [0.0084, 0.084, 0.83, 8.0]}, "conductivity_over_relaxation_time_by_axis_1e18_per_ohm_m_s": {"best conducting": {"300 K": [0.016, 0.16, 1.6, 17], "600 K": [0.015, 0.15, 1.5, 15], "900 K": [0.014, 0.14, 1.3, 13]}, "second": {"300 K": [0.011, 0.11, 1.1, 9.7], "600 K": [0.0083, 0.083, 0.82, 7.5], "900 K": [0.0066, 0.066, 0.65, 6.1]}, "third": {"300 K": [0.0074, 0.074, 0.72, 6.1], "600 K": [0.0058, 0.058, 0.57, 5.4], "900 K": [0.0051, 0.051, 0.5, 4.9]}}, "fermi_level_below_the_valence_band_top_eV": {"300 K": [-0.14, -0.08, -0.02, 0.06], "600 K": [-0.35, -0.24, -0.12, 0.02], "900 K": [-0.58, -0.41, -0.23, -0.04]}, "conductivity_mass_in_electron_masses": {"300 K": [2.4, 2.4, 2.4, 2.6], "600 K": [2.9, 2.9, 2.9, 3.0], "900 K": [3.4, 3.4, 3.4, 3.5]}, "seebeck_mass_in_electron_masses": {"300 K": [6.0, 6.0, 6.1, 6.2], "600 K": [5.4, 5.4, 5.4, 5.2], "900 K": [4.6, 4.6, 4.6, 4.4]}, "highest_power_factor_over_relaxation_time_1e10_W_per_m_K2_s": {"300 K": 25, "600 K": 41, "900 K": 45}, "doping_at_that_power_factor_per_cm3": {"300 K": 1e+21, "600 K": 1e+21, "900 K": 1e+21}, "seebeck_coefficient_at_that_power_factor_microvolt_per_K": {"300 K": 154, "600 K": 209, "900 K": 237}, "gap_of_these_bands_eV": 4.03}, "ground_state": {"method": "r²SCAN", "program": "dft", "energy_above_hull_meV_per_atom": 25, "magnetic_order": "none"}, "notes_on_the_results": {"notes": ["The bands are r²SCAN's, corrected by a fit to HSE06's own levels at 49 k-points. Near the edges the fit misses a point that is left out of it by about 8 meV, on average.", "The bands have a gap of 4.03 eV, against a gap of 2.98 eV in r²SCAN with spin–orbit coupling.", "Within 0.3 eV of their top, the valence bands have maxima at a point near k = (0.02, 0, 0.41) (2 valleys), at Γ (one valley, 0.02 eV lower), at a point near k = (0.42, 0, −0.62) (2 valleys, 0.03 eV lower) and at the zone-boundary point k = (0, 0.5, 0) (one valley, 0.10 eV lower). Here k is in the reciprocal axes of the conventional cell. Near the valence band's top the fit misses one of HSE06's own levels by 39 meV, so a valley there may be only the fit's, and the holes' masses and coefficients may be well off. Valleys with a barrier of under 15 meV between them count as one.", "The highest power factor is sought among the dopings of 10¹⁷ to 10²¹ per cm³ that give the coefficient the carriers' own sign, and leave the Fermi level within 0.5 eV of the gap. At 600 and 900 K it is still rising at one of those limits."]}, "run_times": {"this_property": ["r²SCAN+SOC single point with band energies, 7 runs (18 atoms, 40 k-points): from 11 s (bands at 7 k-points) to 1.9 min (bands at 87 k-points) on 16 vCPUs, summing to 5.0 min.", "Gaussian-process model of a hybrid's correction to the bands, 4 runs: 2 to 3 s each on 4 vCPUs (AMD EPYC), summing to 10 s.", "HSE06+SOC single point with band energies, 3 runs (18 atoms, 12 k-points, light settings): from 89 s (bands at 12 k-points) to 99 s (bands at 18 k-points) on 16 vCPUs (AMD EPYC), summing to 4.6 min.", "BoltzTraP2, band interpolation and Boltzmann transport (18 atoms, 16 bands, 335 irreducible k-points): 6 s on 4 vCPUs (AMD EPYC).", "BoltzTraP2, band interpolation and search for valleys (18 atoms, 16 bands, 335 irreducible k-points): 3 s on 4 vCPUs (AMD EPYC).", "Together these used 2.6 vCPU-hours."]}}